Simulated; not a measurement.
{"formula": "Y2Mn2Si2C", "space_group": "C2/m", "property": "magnetic ground state among collinear orders", "method": {"name": "r²SCAN", "program": "dft", "known_error": "On metals of V to Ni other than oxides and halides in our tests, it told rightly whether a magnet has a net moment or is an antiferromagnet in 82 of 96, made strong magnets' net moments 14% too large on average, and gave moments to 13 of 22 that have no magnetic order. Its competing phases and elements may have used any of our builds. Put on one zero, their energies agreed within 0.13 meV per atom in nine of ten, but about one magnetic run in fifty ended in another state."}, "notes": ["The moments are spins alone, and a site's is that within a sphere whose radius is about 0.4 of its atom's shortest bond.", "Plain r²SCAN's moments in the antiferromagnetic metals that we tested were about right where the measured ones are large, but 1 to 2 μB too high where those are about 2 μB or less. Plain r²SCAN also gives moments, small or large, to many metals that have no magnetic order."], "caution": "Some of these results are doubtful; see the notes after them.", "structure": {"cell": {"a": 10.846, "b": 3.873, "c": 6.971, "beta": 128.1}, "sites": [["Y", "4i", 0.4329, 0, 0.7093], ["Mn", "4i", 0.2021, 0, 0.0863], ["Si", "4i", 0.1413, 0, 0.6808], ["C", "2a", 0, 0, 0]], "relaxed_in": "r²SCAN", "starting_structure": "a calculated one from the Open Quantum Materials Database"}, "values": {"magnetic_order": "antiferromagnetic", "kind_of_order_is_decided_in_this_method": true, "net_moment_μB_per_formula_unit": 0.0, "site_moments_μB": {"Mn": [2.42, -2.42]}, "list_of_orders": [{"order": "the ground state's order (spins opposed in all of the Mn–Mn pairs at 2.80 Å, all at 3.76 Å and all at 5.40 Å)", "energy_meV_per_magnetic_atom": -174}, {"order": "spins opposed in none of the Mn–Mn pairs at 2.80 Å, none at 3.76 Å and 1/3 at 5.40 Å", "energy_meV_per_magnetic_atom": -52}, {"order": "spins opposed in all of the Mn–Mn pairs at 2.80 Å, none at 3.76 Å and 1/3 at 5.40 Å", "energy_meV_per_magnetic_atom": -46}, {"order": "spins opposed in none of the Mn–Mn pairs at 2.80 Å, all at 3.76 Å and 2/3 at 5.40 Å", "energy_meV_per_magnetic_atom": -43}, {"order": "parallel spins", "energy_meV_per_magnetic_atom": 0}]}, "ground_state": {"method": "r²SCAN", "program": "dft", "energy_above_hull_meV_per_atom": 0}, "notes_on_the_results": {"notes": ["By their coarse meshes of k-points, the list's energies can be several meV off.", "Spins are opposed in all of the Mn–Mn pairs at 2.80 Å and in all at 3.76 Å. The spins form alternating (1 0 −1) layers, 1.6 to 1.9 Å apart.", "This is the lowest state found from 25 collinear starts. The list's distances and energies, per Mn, are from rougher runs with fewer k-points, on one structure close to the final one. With the two compared states relaxed and with the full k-points, this state lies 126 meV per Mn below parallel spins. The list leaves out further states, from −20 up."]}}